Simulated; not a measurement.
{"series": "Fluorite oxides with 2 Ti on cation sites, in a cell of 32 formula units, as a (111) film at +2% strain", "what_changes": "the host", "about": "These values are gathered from the members' own records, and the series may have further members that aren't given here. A pair of members is compared in the methods that have both. The methods disagree on it if two put it in opposite orders, each by more than any stated margin, and it's otherwise too close to tell if one is within that margin. Signs are counted likewise. A percentage is null where the mean size is within the margin. Agreement between methods doesn't show that they're right.", "quantities": [{"quantity": "the monoclinic (P2₁/c) phase's energy over that of the polar phase in the film's named orientation, in meV per formula unit"}, {"quantity": "the tetragonal (P4₂/nmc) phase's energy over that of the polar phase in the film's named orientation, in meV per formula unit"}, {"quantity": "the best-oriented polar phase's energy over that of the polar phase in the film's named orientation, in meV per formula unit"}, {"quantity": "the polar phase's gap, in eV", "methods_and_checks": ["DFT, from structures that the learned potential PET-MAD proposed. Each semilocal functional has its own relaxations, and any other method is a single point on those of r²SCAN+rVV10. A film is a bulk cell, strained from its own composition's stress-free polar phase. The gap counts a defect's level. The nearest checks against measurements follow. The HSE06 gap, against a film of Hf0.5Zr0.5O2: 6% too high on 1 value (mark 10%). This met our marks."], "members": [{"member": "Hf0.5Zr0.5O2", "r²SCAN+rVV10": 3.39, "r²SCAN": 3.44, "PBEsol": 3.0, "LDA": 2.99, "HSE06": 4.68}, {"member": "HfO2", "r²SCAN+rVV10": 3.37, "r²SCAN": 3.42, "PBEsol": 2.99, "LDA": 2.98, "HSE06": 4.66}, {"member": "ZrO2", "r²SCAN+rVV10": 3.45, "r²SCAN": 3.5, "PBEsol": 3.04, "LDA": 3.01, "HSE06": 4.72}], "agreement": {"margin": 0.03, "all methods": {"on_each_member's_sign": {"agree": 3, "disagree": 0}, "on_each_pair's_order": {"agree": 0, "disagree": 0, "too_close_to_tell": 3}}, "r²SCAN against r²SCAN+rVV10": {"on_each_member's_sign": {"agree": 3, "disagree": 0}, "on_each_pair's_order": {"agree": 2, "disagree": 0, "too_close_to_tell": 1}, "mean_difference": 0.05, "mean_absolute_difference_as_percent_of_the_mean_size": 1.5, "mean_absolute_difference_in_changes_between_members_as_percent_of_their_mean_size": 0.0}, "PBEsol against r²SCAN+rVV10": {"on_each_member's_sign": {"agree": 3, "disagree": 0}, "on_each_pair's_order": {"agree": 2, "disagree": 0, "too_close_to_tell": 1}, "mean_difference": -0.393, "mean_absolute_difference_as_percent_of_the_mean_size": 11.6, "mean_absolute_difference_in_changes_between_members_as_percent_of_their_mean_size": 37.5}, "LDA against r²SCAN+rVV10": {"on_each_member's_sign": {"agree": 3, "disagree": 0}, "on_each_pair's_order": {"agree": 0, "disagree": 0, "too_close_to_tell": 3}, "mean_difference": -0.41, "mean_absolute_difference_as_percent_of_the_mean_size": 12.0, "mean_absolute_difference_in_changes_between_members_as_percent_of_their_mean_size": 62.5}, "HSE06 against r²SCAN+rVV10": {"on_each_member's_sign": {"agree": 3, "disagree": 0}, "on_each_pair's_order": {"agree": 2, "disagree": 0, "too_close_to_tell": 1}, "mean_difference": 1.28, "mean_absolute_difference_as_percent_of_the_mean_size": 37.7, "mean_absolute_difference_in_changes_between_members_as_percent_of_their_mean_size": 25.0}}}, {"quantity": "the barrier to uniform reversal by the tetragonal structure, in meV per formula unit"}, {"quantity": "the barrier to uniform reversal across the cation planes, in meV per formula unit"}, {"quantity": "the barrier on the lowest free path found, in meV per formula unit"}, {"quantity": "the polarisation that reverses by the tetragonal structure, in μC/cm²", "methods_and_checks": ["DFT, from structures that the learned potential PET-MAD proposed. Each semilocal functional has its own relaxations, and any other method is a single point on those of r²SCAN+rVV10. A film is a bulk cell, strained from its own composition's stress-free polar phase. The nearest checks against measurements follow, for r²SCAN+rVV10. The polarisation by the tetragonal route, against spontaneous ones inferred from Y-doped HfO2 films: 12% off on 3 values (mark 20%). This met our marks. That polarisation, against √3 times the remanent one of (111) HfO2 films with Ce, Y or Zr: 2.1 times as large on 5 values (mark 20%); the changes are 46% off; 2 of 2 go the right way. This missed our marks. A remanent value counts only the part of a film that is polar and switches."], "members": [{"member": "Hf0.5Zr0.5O2", "r²SCAN+rVV10": 46.0, "r²SCAN": 42.5, "PBEsol": 47.0, "LDA": 50.8}, {"member": "HfO2", "r²SCAN+rVV10": 47.0, "r²SCAN": 43.5, "PBEsol": 47.6, "LDA": 51.6}, {"member": "ZrO2", "r²SCAN+rVV10": 44.7, "r²SCAN": 41.1, "PBEsol": 46.2}]}, {"quantity": "the polarisation that reverses across the cation planes, in μC/cm²", "methods_and_checks": ["DFT, from structures that the learned potential PET-MAD proposed. Each semilocal functional has its own relaxations, and any other method is a single point on those of r²SCAN+rVV10. A film is a bulk cell, strained from its own composition's stress-free polar phase. The nearest checks against measurements follow, for r²SCAN+rVV10. The polarisation by the tetragonal route, against spontaneous ones inferred from Y-doped HfO2 films: 12% off on 3 values (mark 20%). This met our marks. That polarisation, against √3 times the remanent one of (111) HfO2 films with Ce, Y or Zr: 2.1 times as large on 5 values (mark 20%); the changes are 46% off; 2 of 2 go the right way. This missed our marks. A remanent value counts only the part of a film that is polar and switches."], "members": [{"member": "Hf0.5Zr0.5O2", "r²SCAN+rVV10": 73.9, "r²SCAN": 76.7, "PBEsol": 73.2, "LDA": 71.4}, {"member": "HfO2", "r²SCAN+rVV10": 73.8, "r²SCAN": 76.4, "PBEsol": 73.2, "LDA": 71.4}, {"member": "ZrO2", "r²SCAN+rVV10": 74.3, "r²SCAN": 77.1, "PBEsol": 73.4, "LDA": 71.8}], "agreement": {"margin": 0.3, "all methods": {"on_each_member's_sign": {"agree": 3, "disagree": 0}, "on_each_pair's_order": {"agree": 0, "disagree": 0, "too_close_to_tell": 3}}, "r²SCAN against r²SCAN+rVV10": {"on_each_member's_sign": {"agree": 3, "disagree": 0}, "on_each_pair's_order": {"agree": 2, "disagree": 0, "too_close_to_tell": 1}, "mean_difference": 2.73, "mean_absolute_difference_as_percent_of_the_mean_size": 3.7, "mean_absolute_difference_in_changes_between_members_as_percent_of_their_mean_size": 40.0}, "PBEsol against r²SCAN+rVV10": {"on_each_member's_sign": {"agree": 3, "disagree": 0}, "on_each_pair's_order": {"agree": 0, "disagree": 0, "too_close_to_tell": 3}, "mean_difference": -0.733, "mean_absolute_difference_as_percent_of_the_mean_size": 1.0, "mean_absolute_difference_in_changes_between_members_as_percent_of_their_mean_size": 60.0}, "LDA against r²SCAN+rVV10": {"on_each_member's_sign": {"agree": 3, "disagree": 0}, "on_each_pair's_order": {"agree": 2, "disagree": 0, "too_close_to_tell": 1}, "mean_difference": -2.47, "mean_absolute_difference_as_percent_of_the_mean_size": 3.3, "mean_absolute_difference_in_changes_between_members_as_percent_of_their_mean_size": 20.0}}}]}